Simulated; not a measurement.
{"formula": "CsCdAuS2", "space_group": "Cmme", "property": "infrared spectrum", "method": {"name": "r²SCAN+rVV10, from the harmonic vibrations at Γ and the Born charges, with the response to a field in r²SCAN", "program": "dft", "known_error": "In our tests of r²SCAN on 200 measured infrared and Raman lines of 41 crystals, half of the frequencies were within 1.6% and nine in ten within 7%, soft ones worst, but no intensity was compared with a measurement."}, "notes": ["By symmetry, the optical modes are 3Ag + 2B1g + 3B2g + 4B3g, seen in Raman spectra alone; 5B1u + 5B2u + 3B3u, seen in infrared spectra alone; and 2Au, seen in neither.", "Only a few kinds of bond are examined in naming a mode's motion, so it may also stretch others.", "The lines are at their harmonic, transverse frequencies. Stability away from Γ wasn't calculated. Intensities are areas, averaged over directions and for a mole of the formula as it's written. A relative one has the largest as 100, and is null where symmetry forbids the line. Brackets give the direction of the field that is absorbed. Only the main shares of the kinetic energy are given.", "The values leave out spin–orbit coupling.", "The remaining notes are on the crystal's structure and ground state.", "The gap in r²SCAN+rVV10 is typically 20 to 30% too narrow, by our tests.", "With spin–orbit coupling a gap in r²SCAN+rVV10 is usually too narrow, so it needn't be nearer the real one than the gap without."], "structure": {"cell": {"a": 6.532, "b": 13.949, "c": 6.056}, "sites": [["Cs", "4g", 0, 0.25, 0.2713], ["Cd", "4a", 0.25, 0, 0], ["Au", "4d", 0, 0, 0.5], ["S", "8m", 0, 0.1103, 0.7869]], "relaxed_in": "r²SCAN+rVV10", "starting_structure": "a measured one from the Crystallography Open Database"}, "values": {"infrared_active_lines": 13, "strongest_line_cm-1": 199, "its_intensity_km_per_mol": 285, "total_intensity_km_per_mol": 794, "highest_polar_longitudinal_frequency_cm-1": 342, "lines": [{"frequency_cm-1": 32, "symmetry": "B3u (∥ a)", "relative_intensity": 4, "raman_active": false, "kinetic_energy": "Cs 71%, Au 25%"}, {"frequency_cm-1": 46, "symmetry": "B1g", "relative_intensity": null, "raman_active": true, "kinetic_energy": "Cd 85%"}, {"frequency_cm-1": 49, "symmetry": "B2g", "relative_intensity": null, "raman_active": true, "kinetic_energy": "Cs 100%"}, {"frequency_cm-1": 54, "symmetry": "Au", "relative_intensity": null, "raman_active": false, "kinetic_energy": "Au 100%"}, {"frequency_cm-1": 55, "symmetry": "B3g", "relative_intensity": null, "raman_active": true, "kinetic_energy": "Cs 98%"}, {"frequency_cm-1": 56, "symmetry": "B1u (∥ c)", "relative_intensity": 0, "raman_active": false, "kinetic_energy": "Au 59%, Cd 19%"}, {"frequency_cm-1": 57, "symmetry": "B2u (∥ b)", "relative_intensity": 2, "raman_active": false, "kinetic_energy": "Au 79%"}, {"frequency_cm-1": 61, "symmetry": "B1u (∥ c)", "relative_intensity": 5, "raman_active": false, "kinetic_energy": "Cs 62%, Au 29%"}, {"frequency_cm-1": 62, "symmetry": "B2g", "relative_intensity": null, "raman_active": true, "kinetic_energy": "Cd 84%, S 16%"}, {"frequency_cm-1": 63, "symmetry": "Ag", "relative_intensity": null, "raman_active": true, "kinetic_energy": "Cs 100%"}, {"frequency_cm-1": 67, "symmetry": "B2u (∥ b)", "relative_intensity": 7, "raman_active": false, "kinetic_energy": "Au 53%, Cs 44%"}, {"frequency_cm-1": 71, "symmetry": "B3u (∥ a)", "relative_intensity": 0, "raman_active": false, "kinetic_energy": "Cd 51%, Au 35%"}, {"frequency_cm-1": 72, "symmetry": "B1u (∥ c)", "relative_intensity": 3, "raman_active": false, "kinetic_energy": "Au 51%, Cd 43%"}, {"frequency_cm-1": 79, "symmetry": "B2u (∥ b)", "relative_intensity": 3, "raman_active": false, "kinetic_energy": "Cd 53%, Cs 27%"}, {"frequency_cm-1": 110, "symmetry": "B3g", "relative_intensity": null, "raman_active": true, "kinetic_energy": "Cd 73%, S 25%"}, {"frequency_cm-1": 180, "symmetry": "B1g", "relative_intensity": null, "raman_active": true, "kinetic_energy": "S 85%"}, {"frequency_cm-1": 199, "symmetry": "B3u (∥ a)", "relative_intensity": 100, "raman_active": false, "kinetic_energy": "S 75%, Cd 24%"}, {"frequency_cm-1": 206, "symmetry": "B2g", "relative_intensity": null, "raman_active": true, "kinetic_energy": "S 84%, Cd 16%"}, {"frequency_cm-1": 225, "symmetry": "Au", "relative_intensity": null, "raman_active": false, "kinetic_energy": "S 100%"}, {"frequency_cm-1": 227, "symmetry": "B1u (∥ c)", "relative_intensity": 80, "raman_active": false, "kinetic_energy": "S 86%"}, {"frequency_cm-1": 240, "symmetry": "B2u (∥ b)", "relative_intensity": 27, "raman_active": false, "kinetic_energy": "S 81%, Cd 18%"}, {"frequency_cm-1": 256, "symmetry": "Ag", "relative_intensity": null, "raman_active": true, "kinetic_energy": "S 100%"}, {"frequency_cm-1": 257, "symmetry": "B3g", "relative_intensity": null, "raman_active": true, "kinetic_energy": "S 74%, Cd 26%"}, {"frequency_cm-1": 319, "symmetry": "B3g", "relative_intensity": null, "raman_active": true, "kinetic_energy": "S 100%", "motion": "stretches Au–S"}, {"frequency_cm-1": 329, "symmetry": "B2u (∥ b)", "relative_intensity": 19, "raman_active": false, "kinetic_energy": "S 79%, Au 21%", "motion": "stretches Au–S"}, {"frequency_cm-1": 331, "symmetry": "B1u (∥ c)", "relative_intensity": 27, "raman_active": false, "kinetic_energy": "S 79%, Au 21%", "motion": "stretches Au–S"}, {"frequency_cm-1": 333, "symmetry": "Ag", "relative_intensity": null, "raman_active": true, "kinetic_energy": "S 100%", "motion": "stretches Au–S"}]}, "ground_state": {"method": "r²SCAN+rVV10", "program": "dft", "energy_above_hull_meV_per_atom": 0, "magnetic_order": "none"}, "notes_on_the_results": {"notes": ["The Born charges, as means over directions and each element's atoms, are 1.45 for Cs, 1.97 for Cd, 0.24 for Au and −1.83 for S. A line's dipole needn't follow from the mean Born charges, since their principal values run from 1.11 to 2.50 for Cd, from −0.54 to 1.10 for Au and from −2.10 to −1.45 for S."]}, "run_times": {"this_property": ["r²SCAN+rVV10 finite-difference Γ-point phonons with their ground state (10 atoms, 48 k-points): 34 s on 16 vCPUs (AMD EPYC).", "r²SCAN DFPT permittivity and Born charges with their ground state (10 atoms, 48 k-points, further k-points of its own for the field's response): 31 s on 16 vCPUs (AMD EPYC).", "Together these used 17 vCPU-minutes."]}}